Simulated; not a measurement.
{"formula": "Hg2TcO4", "space_group": "I-42m", "property": "relaxed structure and formation energy", "method": {"name": "r²SCAN+rVV10", "program": "dft", "known_error": "On layered crystals in our tests, it missed measured formation enthalpies by 0.08 eV per atom and volumes by 1.9% on average. Its competing phases and elements may have used any of our builds. Put on one zero, their energies agreed within 0.13 meV per atom in nine of ten, but about one magnetic run in fifty ended in another state."}, "notes": ["DFT took every step of the relaxation. No distortion of lower symmetry was looked for, except any that an order of spins or orbitals brings, so the crystal may be unstable against one.", "The values with spin–orbit coupling rest on a further run, with no atom moved. All the others leave it out.", "The hull is built from a list of measured and predicted phases of these elements, in the same method. Most of those were relaxed by a learned potential and then loosely by DFT, which in a few left the potential's cell as it was.", "In our tests the cohesive energies of 22 transition metals missed by 0.4 eV per atom on average, and a compound carries its elements' errors in proportion.", "The density takes Tc's mass number as 98.", "The states at the Fermi level are averaged over about 0.1 eV.", "The formation energy is relative to solid Hg, hcp Tc and O₂ molecules.", "Our list of phases has no other structure of this formula, so none was compared.", "Technetium has no stable isotope, so this crystal is radioactive."], "values": {"formation_energy_eV_per_atom": -1.0, "energy_above_hull_meV_per_atom": 72, "cohesive_energy_eV_per_atom": 3.79, "band_gap_eV": 0.0, "states_at_fermi_level_per_eV_per_atom": 0.11, "unenhanced_sommerfeld_coefficient_mJ_per_K2_per_mol_of_atoms": 0.27, "density_g_per_cm3": 8.16, "volume_Å3_per_atom": 16.37, "magnetic_order": "none", "formation_energy_with_spin_orbit_eV_per_atom": -0.991, "band_gap_with_spin_orbit_eV": 0.0, "states_at_fermi_level_with_spin_orbit_per_eV_per_atom": 0.11, "dimensions_of_bonding": 3, "is_polar": false, "nearest_neighbours_Å": {"Tc–O": 1.72, "Hg–O": 2.79}, "neighbours": {"Hg": "4 O at 2.79 Å and 4 Hg at 2.90 Å", "Tc": "4 O at 1.72 Å [TcO₄ tetrahedron]", "O": "1 Tc at 1.72 Å and 2 Hg at 2.79 Å"}, "shortest_distances_of_other_pairs_Å": {"Hg–Tc": 3.98}, "lowest_mixture_of_other_formulas": [{"formula": "Hg5Tc2O10", "space_group": "P2_1/c", "share_of_atoms": 0.809, "formation_energy_eV_per_atom": -1.021, "structure_is_by_analogy": true}, {"formula": "TcO2", "space_group": "Pbcn", "share_of_atoms": 0.143, "formation_energy_eV_per_atom": -1.719, "structure_is_by_analogy": true}, {"formula": "Hg", "share_of_atoms": 0.048}], "energy_above_that_mixture_meV_per_atom": 72}, "structure": {"cell": {"a": 4.096, "c": 13.66}, "sites": [["Hg", "4d", 0, 0.5, 0.25], ["Tc", "2a", 0, 0, 0], ["O", "8i", 0.2371, 0.2371, 0.0755]], "relaxed_in": "r²SCAN+rVV10", "before_relaxation": {"source": "a calculated one from the Alexandria database", "space_group": "Cm", "cell": {"a": 11.079, "b": 5.606, "c": 7.815, "beta": 133.77}, "sites": [["Hg", "4b", 0, 0.2499, 0], ["Tc", "2a", 0.0024, 0, 0.5324], ["O", "2a", 0.1791, 0, 0.5743], ["O", "2a", 0.8205, 0, 0.2297], ["O", "4b", 0.0054, 0.249, 0.6683]]}}, "notes_on_the_results": {"notes": ["The crystal's relaxation began in space group Cm with 7 atoms in the primitive cell, and ended within 0.03 Å of the higher symmetry of space group I-42m.", "Through its 4 O, Hg shares corners with 4 Hg (Hg–O–Hg 63°) and 4 Tc. Through its 4 O, Tc shares corners with 8 Hg.", "No lower state came from starting with parallel or opposed spins."]}, "run_times": {"relaxation_and_ground_state": ["The learned potential PET-MAD, first guess at the structure, which DFT may not use (7 atoms): 10 s on 4 vCPUs (AMD EPYC).", "r²SCAN+rVV10 single point, 15 runs (7 atoms): from 10 s (147 k-points, light settings) to 21 s (192 k-points, spin-polarised, light settings) on 4 vCPUs (Intel Xeon), summing to 3.3 min.", "r²SCAN+rVV10 single point, 8 runs (14 atoms, spin-polarised, light settings): from 5 s (90 k-points) to 20 s (96 k-points) on 16 vCPUs, summing to 1.7 min.", "r²SCAN+rVV10 relaxation, 10 runs (7 atoms): from 10 s (96 k-points, 4 steps) to 47 s (810 k-points, 7 steps) on 16 vCPUs, summing to 3.7 min.", "r²SCAN+rVV10 single point with band energies (7 atoms, 484 k-points, bands at 484 k-points): 14 s on 16 vCPUs (Intel Xeon).", "r²SCAN+rVV10 single point with density of states (7 atoms, 192 k-points, 1,536-point k-mesh for the density of states): 11 s on 16 vCPUs (Intel Xeon).", "r²SCAN+rVV10+SOC single point with density of states (7 atoms, 192 k-points, 1,536-point k-mesh for the density of states): 43 s on 16 vCPUs (Intel Xeon).", "Together these used 2.0 vCPU-hours."]}}